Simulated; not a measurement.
{"formula": "K3Cu3Th2S7", "space_group": "Cmcm", "property": "spin–orbit splittings at the band edges", "method": {"name": "r²SCAN with spin–orbit coupling", "program": "dft", "known_error": "In our tests on 11 semiconductors with no atom heavier than tellurium, r²SCAN's split-off energies were typically 5% under the measured ones (in Carrier and Wei, arXiv:cond-mat/0403409), while its gaps are usually too narrow, and its spin splittings have had only one test against measurement (Sakano et al., arXiv:1205.3005)."}, "notes": ["The bands, and so the gap, were made self-consistent with spin–orbit coupling, with no atom moved.", "The crystal has an inversion, which with time reversal keeps every level twofold, so no band's spins are split.", "Coordinates of k are in the reciprocal axes of the conventional cell.", "The remaining notes are on the crystal's structure and ground state.", "r²SCAN puts Cu's and Ag's filled d levels too high, so such a compound's gap is typically 0.6 to 1.1 eV too narrow, and can close."], "values": {"r²SCAN_gap_without_the_coupling_eV": 1.61, "r²SCAN_gap_with_the_coupling_eV": 1.6, "valence_top_at": "zone-boundary point k = (0, 1, 0)", "conduction_bottom_at": "zone-boundary point k = (0, 1, 0)", "valence_spin_splitting_meV": 0, "valence_spin_splitting_coefficient_α_eV_Å": 0, "conduction_spin_splitting_meV": 0, "conduction_spin_splitting_coefficient_α_eV_Å": 0}, "measured": ["Measured: optical gap 2.49 eV (at an unstated temperature, by optical spectroscopy)."], "structure": {"cell": {"a": 4.057, "b": 14.174, "c": 24.697}, "sites": [["K", "4c", 0, 0.0692, 0.25], ["K", "8f", 0, 0.4541, 0.5619], ["Cu", "4c", 0, 0.3416, 0.25], ["Cu", "8f", 0, 0.2626, 0.037], ["Th", "8f", 0, 0.1905, 0.6418], ["S", "4c", 0, 0.7495, 0.25], ["S", "8f", 0, 0.1427, 0.532], ["S", "8f", 0, 0.1818, 0.1196], ["S", "8f", 0, 0.4345, 0.1728]], "relaxed_in": "r²SCAN", "starting_structure": "a measured one from the Crystallography Open Database"}, "ground_state": {"method": "r²SCAN", "program": "dft", "energy_above_hull_meV_per_atom": 0, "magnetic_order": "none"}, "notes_on_the_results": {"notes": ["Without the coupling, neither edge is a threefold level that lies clear of the other bands, so no split-off energy is given.", "The remaining notes are on the crystal's structure and ground state.", "The crystal's relaxation began in space group Pbcn with 60 atoms in the primitive cell, and ended within 0.03 Å of the higher symmetry of space group Cmcm."]}, "run_times": {"this_property": ["r²SCAN+SOC single point with band energies (30 atoms, 20 k-points, with a search for the band edges over many further k-points): 31 s on 16 vCPUs (AMD EPYC)."]}}